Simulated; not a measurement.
{"formula": "Rb2HoYS4", "space_group": "P2/m", "property": "effective masses", "method": {"name": "r²SCAN+rVV10 without spin–orbit coupling or phonons, as the bare bands' conductivity masses, averaged over each edge's carriers at 300 K", "program": "Our DFT code and BoltzTraP2 26.3.1", "known_error": "We have no test with 4f electrons in the core, and in our tests against HSE06 with spin–orbit coupling, r²SCAN's mean masses were 8% off for the electrons of 12 semiconductors and 13% off for the holes of nine, which were mostly too light."}, "notes": ["A carrier's mass is the harmonic mean over directions.", "The distance to the next band is the least at one k-point, among the states within 0.1 eV of the edge.", "Real 4f levels, which are left out, can lie within the gap, and then take the place of a band edge.", "Spin–orbit coupling splits a degenerate valence top, and can make the holes' density-of-states mass lighter.", "Coordinates of k are in the reciprocal axes of the conventional cell.", "The remaining notes are on the crystal's structure and ground state.", "Ho is calculated as trivalent, with its 4f electrons held in the core, so their moment and levels are left out. Its PAW file is pslibrary's, regenerated with an added f projector that was set by agreement with VASP.", "The gap in r²SCAN+rVV10 is usually too narrow, but the 4f levels that are left out, above all Pr's and Tb's, can really lie inside a wide gap, and make the real one narrower still."], "structure": {"cell": {"a": 6.983, "b": 4.031, "c": 7.955, "beta": 107.01}, "sites": [["Rb", "1a", 0, 0, 0], ["Rb", "1e", 0.5, 0.5, 0], ["Ho", "1f", 0, 0.5, 0.5], ["Y", "1g", 0.5, 0, 0.5], ["S", "2m", 0.2295, 0, 0.6931], ["S", "2n", 0.2673, 0.5, 0.3063]], "relaxed_in": "r²SCAN+rVV10", "starting_structure": "a calculated one from the Alexandria database"}, "values": {"electron_mass_mₑ": 0.56, "electron_masses_by_direction_mₑ": {"at 5° from the normal to the ab plane": 0.69, "across that direction": 0.51}, "electron_density_of_states_mass_mₑ": 1.2, "effective_density_of_conduction_states_at_300_K_per_cm3": 3.2e+19, "conduction_bottom_at": "zone-boundary point k = (0.5, 0.5, −0.5)", "distance_to_the_next_conduction_band_eV": 0.01, "hole_mass_mₑ": 0.88, "hole_masses_by_direction_mₑ": {"along b": 0.63, "along a": 0.63, "normal to the ab plane": 4.4}, "hole_density_of_states_mass_mₑ": 1.8, "effective_density_of_valence_states_at_300_K_per_cm3": 6e+19, "valence_top_at": "Γ", "distance_to_the_next_valence_band_eV": 0.0}, "ground_state": {"method": "r²SCAN+rVV10", "program": "our DFT code", "energy_above_hull_meV_per_atom": 0, "magnetic_order_without_4f_moments": "none"}, "notes_on_the_results": {"notes": ["The conduction band comes within 0.02 eV of its bottom at Γ too.", "Two bands meet at the valence top, to within 5 meV."]}, "run_times": {"this_property": ["Our DFT code, r²SCAN+rVV10 single point with band energies (8 atoms, 48 k-points, bands at 75 k-points): 10 s on 4 vCPUs (AMD EPYC).", "Our DFT code, r²SCAN+rVV10 single point with band energies, 4 runs (8 atoms, 48 k-points): from 5 s (bands at 261 k-points) to 9 s (bands at 320 k-points) on 16 vCPUs, summing to 28 s.", "BoltzTraP2, band interpolation and Boltzmann transport (8 atoms, 6 bands, 587 irreducible k-points): 8 s on 4 vCPUs (AMD EPYC).", "Together these used 8.7 vCPU-minutes."]}}